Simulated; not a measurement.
{"formula": "Be2C", "space_group": "Fm-3m", "property": "point defect", "of": {"defect": "interstitial Li"}, "method": {"name": "r²SCAN supercell at one k-point, searched from several starting structures in PBEsol, corrected for its size, and set against HSE06's band edges", "program": "VASP 6.6.1, with our DFT code for the band edges and the permittivity, and pydefect 0.10.1 for the correction"}, "notes": ["Charges from +1 to −1 were calculated, in a supercell of 108 atoms whose images lie 9.7 Å apart. There, at one mean-value k-point, away from Γ, VASP relaxed four defect structures with PBEsol, and then, with r²SCAN, the best at each charge that the defect held. A relaxation stops, often at its first step in the second functional, once it is predicted to gain under 4 meV more in the first or 8 meV in the second, and that gain is counted. One that runs out of steps may have up to 50 meV left. The size correction (after Kumagai and Oba) uses a static permittivity of 14.5.", "Aligned by the mean electrostatic potential, HSE06's valence-band top lies 0.45 eV below r²SCAN's, and its conduction-band bottom 0.06 eV below r²SCAN's, whose gap is 1.52 eV with the supercell's settings. Unless it is said below, a deep level stays put while those edges move, so its depth changes by that edge's shift.", "Only the nearest neighbours are listed, so longer bonds may be left out.", "The remaining notes are on the crystal's structure and ground state.", "The gap in r²SCAN is typically 20 to 30% too narrow, by our tests."], "structure": {"cell": {"a": 4.321}, "sites": [["Be", "8c", 0.25, 0.25, 0.25], ["C", "4a", 0, 0, 0]], "relaxed_in": "r²SCAN", "starting_structure": "a measured one from the Crystallography Open Database"}, "values": {"host_band_gap_eV": 1.91, "stable_charges": [1, 0], "transition_levels": [{"charges": "+1/0", "above_valence_band_eV": 1.89, "below_conduction_band_eV": 0.02, "kind": "shallow donor"}], "formation_energy_with_fermi_level_at_valence_band_top_eV": {"+1": 1.72, "0": 3.61}, "formation_energy_with_fermi_level_in_mid_gap_eV": 2.67, "growth_for_these_energies": {"favours_the_defect": "most", "chemical_potentials_from_elements_at_0_K_eV": {"Li": 0.0}, "in_equilibrium_with": ["elemental Li"]}}, "ground_state": {"method": "r²SCAN", "program": "our DFT code", "energy_above_hull_meV_per_atom": 0, "magnetic_order": "none"}, "notes_on_the_results": {"notes": ["The level (+1/0) is shallow: no deeper state of its electron was found by a search that began in PBEsol, and a hydrogen-like model with a calculated band mass of 0.29 free-electron masses binds it by roughly 0.019 eV.", "At a charge of +1, it has 8 Be at 1.98 Å and 6 C at 2.15 Å."], "on_the_method": {"known_error": "This sort of defect wasn't checked systematically, but donors' levels deeper than 0.1 eV were 0.4 eV from measured ones on average, and anion vacancies' 0.6 eV; formation energies were 0.5 eV off for Schottky and Frenkel pairs, nearly all in halides, and a like calculation of neutral oxygen vacancies was 0.8 eV off."}}, "run_times": {"this_property": ["Our DFT code, r²SCAN single point (3 atoms, 432 k-points): 4 s on 4 vCPUs (AMD EPYC).", "Our DFT code, HSE06 single point with band energies (3 atoms, 432 k-points, bands at 1 k-point): 5 s on 16 vCPUs (AMD EPYC).", "Our DFT code, r²SCAN single point with band energies (3 atoms, 10×10×10 k-mesh, bands at 4 k-points): 4 s on 4 vCPUs (AMD EPYC).", "Our DFT code, r²SCAN DFPT Γ-point phonons, permittivity and Born charges with their ground state (3 atoms, 432 k-points, further k-points of its own for the field's response): 6 s on 4 vCPUs (AMD EPYC).", "pydefect, finite-size charge corrections, 4 runs: 2 to 3 s each on 4 vCPUs, summing to 9 s.", "Its runs, timed or not, include those on the perfect crystal, and any on an element, but not those behind its hull of competing phases."]}}